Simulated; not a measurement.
{"formula": "Ag2Al2SeS3", "space_group": "C2", "property": "point defect", "of": {"defect": "interstitial H"}, "method": {"name": "r²SCAN supercell at one k-point, searched from several starting structures in PBEsol, corrected for its size, and set against HSE06's band edges", "program": "VASP 6.6.1, with our DFT code for the band edges and the permittivity, and pydefect 0.10.1 for the correction", "known_error": "Hydrogen's levels were 0.07 eV from measured ones on average in eight semiconductors; formation energies were 0.5 eV off for Schottky and Frenkel pairs, nearly all in halides, and a like calculation of neutral oxygen vacancies was 0.8 eV off."}, "notes": ["Charges from +1 to −1 were calculated, in a supercell of 48 atoms whose images lie 10.5 Å apart. There, at one mean-value k-point, away from Γ, VASP relaxed 14 defect structures with PBEsol, and then, with r²SCAN, the best at each charge that the defect held. A relaxation stops, often at its first step in the second functional, once it is predicted to gain under 4 meV more in the first or 8 meV in the second, and that gain is counted. One that runs out of steps may have up to 50 meV left. The size correction (after Kumagai and Oba) uses a static permittivity of 7.7 to 8.0 by axis.", "H₂ is taken as no richer than at 1000 K and 1 bar, and all else is at 0 K. Steam and hydrogen's other gaseous compounds are counted only as solids at 0 K, so in a crystal that hydrogen reduces easily the true formation energy is higher.", "Only its likeliest places were calculated, so a lower one may have been missed. Only the nearest neighbours are listed, so longer bonds may be left out. HSE06 often makes so wide a gap too narrow, by a few tenths of an eV or, in the widest, by over 2 eV, so levels may lie further from one edge or both than is given, and one just inside the true gap may be missed. The edges' error also passes into the formation energies of charged states, and of those with a shallow or localised carrier.", "The remaining notes are on the crystal's structure and ground state.", "r²SCAN puts Cu's and Ag's filled d levels too high, so such a compound's gap is typically 0.6 to 1.1 eV too narrow, and can close."], "values": {"host_band_gap_eV": 2.91, "stable_charges": [1, -1], "transition_levels": [{"charges": "+1/-1", "above_valence_band_eV": 1.81, "below_conduction_band_eV": 1.11}], "formation_energy_with_fermi_level_at_valence_band_top_eV": {"+1": 0.19, "0": 2.37, "-1": 3.81}, "formation_energy_with_fermi_level_in_mid_gap_eV": 1.65, "growth_for_these_energies": {"favours_the_defect": "most", "chemical_potentials_from_elements_at_0_K_eV": {"H": -0.71}, "in_equilibrium_with": ["H₂ gas at 1000 K and 1 bar"]}, "capture_of_a_carrier": {"charge_before": 0, "captures": "electron", "zero_phonon_line_eV": 1.48, "relaxation_energy_eV": 1.11, "mean_phonon_energy_meV": 29, "huang_rhys_factor": 38.7, "classical_barrier_to_nonradiative_capture_eV": 0.03, "emission_peak_if_radiative_eV": null, "emission_width_at_300_K_eV": null}}, "structure": {"cell": {"a": 11.923, "b": 5.751, "c": 5.847, "beta": 118.53}, "sites": [["Ag", "4c", 0.1339, 0, 0.871], ["Al", "4c", 0.127, 0.5177, 0.3822], ["Se", "2a", 0, 0.2957, 0], ["S", "2b", 0, 0.7198, 0.5], ["S", "4c", 0.2508, 0.267, 0.7026]], "relaxed_in": "r²SCAN", "starting_structure": "a calculated one from the Open Quantum Materials Database"}, "ground_state": {"method": "r²SCAN", "program": "our DFT code", "energy_above_hull_meV_per_atom": 3, "magnetic_order": "none"}, "notes_on_the_results": {"notes": ["Aligned by the mean electrostatic potential, HSE06's valence-band top lies 0.52 eV below r²SCAN's, and its conduction-band bottom 0.11 eV above r²SCAN's, whose gap is 2.29 eV with the supercell's settings. Unless it is said below, a deep level stays put while those edges move, so its depth changes by that edge's shift.", "The level (+1/−1) takes more than one electron at once (negative U), and there the charge 0 lies 0.37 eV higher.", "At a charge of +1, it has 1 S at 1.39 Å, and one Ag atom has moved 0.9 Å away from it. At a charge of −1, it has 2 Al at 1.74 to 1.85 Å.", "At a charge of 0 the defect can capture an electron from the conduction-band bottom, which frees 1.48 eV. The atoms then move, by 9.9 amu^½ Å in mass-weighted distance, and give 1.11 eV to phonons, so the emission peaks at 0.37 eV. Of that relaxation, 0.12 eV is the correction for the cell's size, mostly for the ions' polarisation beyond it. The motion and its forces are only those within the cell. By the forces that set off that motion, the phonons' mean energy is 29 meV, and so the Huang–Rhys factor is 39. That makes the band 0.42 eV wide at half its height in the cold, and 0.59 eV at 300 K. The two states' parabolas cross 0.03 eV up, which is the classical barrier to capture without light. Any error in HSE06's gap passes into these energies. This capture is at the level (0/−1), 1.44 eV above the valence-band top and 1.48 eV below the conduction-band bottom. That isn't among the levels above, since the state at a charge of 0 misses being stable by 0.37 eV where it comes nearest. In that state, with one unpaired electron and 69% of the atoms' spin on two Ag, one H and one Se, it has 2 Ag at 1.82 to 1.88 Å. Stiff modes rule the phonons' mean energy, so the Huang–Rhys factor is a lower bound. By these energies so much of what the capture frees goes to phonons that it would hardly give light, so its peak and width are only for information. In our tests in GaN, this method's emission peaks were 0.15 to 0.9 eV too low."]}, "run_times": {"this_property": ["Our DFT code, r²SCAN single point (8 atoms, 60 k-points): 9 s on 4 vCPUs (AMD EPYC).", "Our DFT code, HSE06 single point with band energies (8 atoms, 60 k-points, bands at 3 k-points): 57 s on 16 vCPUs (AMD EPYC).", "Our DFT code, r²SCAN single point with band energies (8 atoms, 5×5×5 k-mesh, bands at 4 k-points): 13 s on 4 vCPUs (AMD EPYC).", "Our DFT code, r²SCAN DFPT Γ-point phonons, permittivity and Born charges with their ground state (8 atoms, 96 k-points, further k-points of its own for the field's response): 37 s on 16 vCPUs (AMD EPYC).", "pydefect, finite-size charge corrections, 19 runs: 2 to 3 s each on 4 vCPUs (AMD EPYC), summing to 40 s.", "Its runs, timed or not, include those on the perfect crystal, and any on an element, but not those behind its hull of competing phases."]}}